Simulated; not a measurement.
{"formula": "TiZn2Si", "space_group": "P4/mmm", "property": "electric field gradients and quadrupole couplings", "method": {"name": "r²SCAN", "program": "dft", "known_error": "In our tests on 74 crystals, 83 quadrupole couplings of various elements lay typically 10% from the measured ones, and within 25% four times in five, though small ones can be far off."}, "notes": ["The gradients are for atoms at rest. Vzz is the tensor's principal value of largest size. A coupling is the size of eQVzz/h, for the isotope's tabulated quadrupole moment Q (Stone, IAEA, INDC(NDS)-0833, 2021)."], "caution": "Some of these results are doubtful; see the notes after them.", "structure": {"cell": {"a": 3.76, "c": 3.966}, "sites": [["Ti", "1a", 0, 0, 0], ["Zn", "2e", 0, 0.5, 0.5], ["Si", "1c", 0.5, 0.5, 0]], "relaxed_in": "r²SCAN", "starting_structure": "a calculated one from the Alexandria database"}, "values": {"sites": {"Ti": {"Vzz_1e21_V_per_m2": -1.12, "asymmetry": 0.0, "isotope": "49Ti", "quadrupole_coupling_size_MHz": 6.67, "highest_NQR_line_MHz": 1.43}, "Zn": {"Vzz_1e21_V_per_m2": 4.29, "asymmetry": 0.91, "Vzz_axis": "at right angles to c", "isotope": "67Zn", "quadrupole_coupling_size_MHz": 12.6, "highest_NQR_line_MHz": 3.39}, "Si": {"Vzz_1e21_V_per_m2": 4.75, "asymmetry": 0.0}}}, "ground_state": {"method": "r²SCAN", "program": "dft", "energy_above_hull_meV_per_atom": 67, "magnetic_order": "none"}, "notes_on_the_results": {"notes": ["At Ti and Si, a coarser mesh of k-points may change the gradient by up to a quarter, or by 0.04 × 10²¹ V/m² where it is small.", "Where the asymmetry is near 1, Vzz's sign and axis say little."]}, "run_times": {"this_property": ["r²SCAN single point with electric field gradients (4 atoms, 17,640 k-points): 14 s on 16 vCPUs (AMD EPYC).", "r²SCAN single point with electric field gradients (4 atoms, 6,776 k-points): 21 s on 4 vCPUs (AMD EPYC).", "Together these used 5.1 vCPU-minutes."]}}